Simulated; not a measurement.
{"formula": "KRh(SeO4)2", "space_group": "R-3", "property": "effective masses", "method": {"name": "r²SCAN without spin–orbit coupling or phonons, as the bare bands' conductivity masses, averaged over each edge's carriers at 300 K", "program": "The DFT code and BoltzTraP2 26.3.1"}, "notes": ["A carrier's mass is the harmonic mean over directions.", "The distance to the next band is the least at one k-point, among the states within 0.1 eV of the edge.", "Values are capped at 50 mₑ. A heavier mass is only rough, and the interpolation's noise can make it far too light.", "Coordinates of k are in the reciprocal axes of the conventional cell.", "The remaining notes are on the crystal's structure and ground state.", "In our tests on compounds of Rh, Ir, Pd, Pt or Au with oxygen or a halogen, the gap in r²SCAN was typically 30 to 50% narrower than HSE06's, which may itself be too wide."], "caution": "Some of these results are doubtful; see the notes after them.", "structure": {"cell": {"a": 4.885, "c": 24.962}, "sites": [["K", "3a", 0, 0, 0], ["Rh", "3b", 0, 0, 0.5], ["Se", "6c", 0, 0, 0.2361], ["O", "6c", 0, 0, 0.301], ["O", "18f", -0.0025, 0.3432, 0.1177]], "relaxed_in": "r²SCAN", "starting_structure": "a calculated one from the Alexandria database"}, "values": {"electron_mass_mₑ": 4.2, "electron_masses_by_direction_mₑ": {"in the ab plane": 3.2, "along c": 12}, "electron_density_of_states_mass_mₑ": 12, "effective_density_of_conduction_states_at_300_K_per_cm3": 9.8e+20, "conduction_bottom_at": "near k = (0.34, −0.19, 1.48)", "distance_to_the_next_conduction_band_eV": 0.07, "hole_mass_mₑ": 25, "hole_masses_by_direction_mₑ": {"in the ab plane": 17, "along c": "over 50"}, "hole_density_of_states_mass_mₑ": 31, "effective_density_of_valence_states_at_300_K_per_cm3": 4.4e+21, "valence_top_at": "zone-boundary point k = (0.5, 0, 0.5)", "distance_to_the_next_valence_band_eV": 0.31}, "ground_state": {"method": "r²SCAN", "program": "dft", "energy_above_hull_meV_per_atom": 10, "magnetic_order": "none"}, "notes_on_the_results": {"notes": ["Holes, whose edge lies at the zone-boundary point k = (0.5, 0, 0.5): 17.0 mₑ in the ab plane and 430 along c, with a harmonic mean of 25.0. Their density-of-states mass, with all bands and valleys, is 31.2 mₑ. At the edge's own wavevector, the next band lies 0.37 eV lower. Among the states within 0.1 eV of the edge, that vertical distance falls to about 0.31 eV.", "The gap of these bands, 2.24 eV, is well under HSE06's with spin–orbit coupling, 3.88, but HSE06 can overstate the gaps of such compounds, so either may be the nearer."], "on_the_method": {"known_error": "We have no test on bands as narrow as its electrons' and holes', whose masses depend strongly on the functional, and whose real carriers often hop as small polarons."}}, "run_times": {"this_property": ["r²SCAN single point with band energies, 2 runs (12 atoms, 64 k-points): 7 s (bands at 2 k-points) and 15 s (bands at 58 k-points) on 4 vCPUs (Intel Xeon).", "r²SCAN single point with band energies, 4 runs (12 atoms, 64 k-points): from 14 s (bands at 232 k-points) to 22 s (bands at 320 k-points) on 16 vCPUs (Intel Xeon), summing to 69 s.", "BoltzTraP2, band interpolation and Boltzmann transport (12 atoms, 4 bands, 535 irreducible k-points): 7 s on 4 vCPUs (AMD EPYC).", "Together these used 20 vCPU-minutes."]}}